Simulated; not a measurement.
{"formula": "VNi6Pd", "space_group": "P4/mmm", "property": "magnetocrystalline anisotropy and orbital moments", "method": {"name": "r²SCAN with spin–orbit coupling, in the projected form, by second variation, summed by tetrahedra, without the spins' canting", "program": "dft", "known_error": "On 20 ferromagnetic metals in our tests, given their measured structures and orders, it had the measured easy direction for 16 and the anisotropy constant within a factor of two for 10, but another order can reverse its sign. r²SCAN has no unique form for spins that can tilt. On 60 random magnets with small cells, in the DFT code but with smearing, older PAW data and coarser k-meshes, the spin–orbit part in its multicollinear form, which we trust less, differed from the projected form's by a median of 21%, and had the other sign for 6."}, "notes": ["The anisotropy is for 0 K, and includes the dipolar energy. We haven't tested the orbital moments against measurements."], "caution": "The crystal's structure or ground state is in some doubt; see the notes after the results.", "structure": {"cell": {"a": 5.084, "c": 3.485}, "sites": [["V", "1a", 0, 0, 0], ["Ni", "2f", 0, 0.5, 0], ["Ni", "4k", 0.241, 0.241, 0.5], ["Pd", "1c", 0.5, 0.5, 0]], "relaxed_in": "r²SCAN", "starting_structure": "a calculated one from the Alexandria database"}, "values": {"anisotropy_constant_MJ_per_m3": -0.18, "anisotropy_energy_meV_per_magnetic_atom": -0.014, "easy_plane_at_right_angles_to": "c", "direction_is_clear_of_the_k_point_error": true, "spin_magnetisation_T": 0.16, "orbital_moments_μB": {"spins along c": {"V": -0.007, "Ni1": 0.019, "Ni2": 0.021, "Pd": 0.015}, "spins along a": {"V": -0.004, "Ni1": 0.025, "Ni2": 0.018, "Pd": 0.014}}}, "ground_state": {"method": "r²SCAN", "program": "dft", "energy_above_hull_meV_per_atom": 60, "magnetic_order": "ferrimagnetic", "kind_of_order_is_decided_in_this_method": false}, "notes_on_the_results": {"notes": ["In the calculated order, spins are opposed in all of the Ni2–V pairs at 2.46 Å and in none of the Ni1–Ni2 pairs at 2.50 Å. An element's sites are numbered as they come in the structure. The real crystal's pattern can be another.", "Spin–orbit coupling is added to the collinear state by second variation. In r²SCAN the spin moments within atomic spheres are V −0.45, Ni1 0.35, Ni2 0.28, Pd 0.10 μB. The magnetic atoms are taken to be those of V, Ni1 and Ni2.", "The spins lie in the plane at right angles to c. Along c they cost 0.0141 meV per magnetic atom more, so K = −0.176 MJ/m³, to within about 0.059 from the k-points and how they are summed.", "In meV per magnetic atom, the energy along a less that along c is made of −0.0135 from spin–orbit coupling in second variation with smearing, −0.0008 from removing the smearing and +0.0002 from the dipolar fields between the atoms (without a sample's shape). Half the change in each element's spin–orbit energy is V +0.0008, Ni −0.0027, Pd −0.0102. That splits what two elements cause together equally between them, and would add up to the first part if second order were exact.", "Orbital moments are means over a site's atoms, projected on orthogonalised (Löwdin) atomic orbitals, in second variation, and positive where parallel to the atom's spin.", "The anisotropy field 2|K|/M would be 2.78 T, but no field, magnetic hardness or energy product is given as a value where μ₀M is under 0.2 T.", "The dipolar part is summed over the spin density of the run without spin–orbit coupling. It leaves out each atom's field on itself, taking an atom to be all the points that lie nearest to it.", "In its projected form, r²SCAN sees the spin density only along the direction that is being tested, so a tilt of the spins away from that direction has no exchange field. Symmetry lets the spins cant when they lie along some of these directions. The projected form leaves out the energy of that canting, which can exceed the whole anisotropy, and reverse its sign.", "The finest k-mesh has 3,456 points. The directions' energies are summed on it by tetrahedra, which have no smearing but converge more slowly with the k-mesh. The density, the spin and orbital moments and the elements' shares have a Gaussian smearing of 0.1 eV. The PAW data and the cutoff, of 528 eV, are the defaults of the DFT code.", "The remaining notes are on the crystal's structure and ground state.", "The magnetic order is undecided, since the lowest states are too close to rank with confidence. DFT often gives a metal weak moments that the real one lacks, so this one's may not be real."]}, "run_times": {"this_property": ["r²SCAN single point (8 atoms, 432 k-points, spin-polarised): 36 s on 4 vCPUs (Intel Xeon).", "NumPy and SciPy, dipolar sum over the spin density: 5 s on 4 vCPUs (Intel Xeon).", "r²SCAN single point with force-theorem magnetic anisotropy, continued from the converged state (8 atoms, 432 k-points, 3,456-point k-mesh for the non-self-consistent bands, spin-polarised): 4.8 min on 4 vCPUs (Intel Xeon).", "Together these used 22 vCPU-minutes."]}}